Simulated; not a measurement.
{"formula": "Y2Ti2O7", "space_group": "Fd-3m", "property": "the gap and the moments in a hybrid functional", "method": {"name": "a hybrid functional, starting from the crystal as relaxed in r²SCAN", "program": "dft", "settings": {"hybrid": "PBE0"}, "run_in": "PBE0", "as_run": ["The DFT code calculated the crystal as relaxed in r²SCAN, with no atom moved, in PBE0, which has 25% exact exchange at every range, with the rest of exchange and correlation from PBE."], "in_general": "Bands and any moments are made self-consistent in the hybrid from the ground state's magnetic order, with atoms held and without spin–orbit coupling. The less a crystal screens, the more exact exchange it needs. In our tests against 125 nonmagnetic solids' measured gaps, HSE06 was mostly nearer where PBE0 gave under 5 eV, which averaged 0.5 too wide. PBE0 was nearer above. Beyond 6.5 eV both fell short. The DFT code gives the levels and the moments, and our own scripts find the band edges among them."}, "notes": ["The DFT code calculated the crystal as relaxed in r²SCAN, with no atom moved, in PBE0, which has 25% exact exchange at every range, with the rest of exchange and correlation from PBE."], "values": {"band_gap_by_PBE0_in_eV": 5.25}, "structure": {"origin_choice": 2, "cell": {"a": 10.095}, "sites": [["Y", "16c", 0, 0, 0], ["Ti", "16d", 0.5, 0.5, 0.5], ["O", "8a", 0.125, 0.125, 0.125], ["O", "48f", 0.4204, 0.125, 0.125]], "relaxed_in": "r²SCAN", "starting_structure": "a measured one from the Crystallography Open Database"}, "notes_on_the_results": {"notes": ["Band gap (PBE0): 5.25 eV, direct, at Γ. The valence bands are as high at X, to within 0.01 eV. r²SCAN's own gap is 3.28 eV, and its least direct gap is 3.30 eV."]}, "run_times": {"this_calculation": ["PBE0 single point with band energies (22 atoms, 3×3×3 k-mesh, bands at 5 k-points): 35 s on 16 vCPUs (AMD EPYC)."]}}